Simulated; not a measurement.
{"material": "amorphous SiO₂/largely crystalline HfO₂ with an oxide layer of 75% Dy and 25% Al", "family": "dipole layers between amorphous silica and largely crystalline hafnia", "design": {"dopant": "Dy", "codopant": "Al", "share": 25}, "added_cations_1e14_per_cm2": {"Al": 1.81, "Dy": 5.44}, "method": "Learned potentials made this structure. NEP89 quenched the two films, and PET-MAD relaxed them, and then, with every mass set to 25 u, melted the middle of the stack at 5000 K, held it at 3200 K for 4.5 ps, cooled it to 1400 K in 9 ps and then to 100 K, and relaxed it. r²SCAN in our DFT code at 500 eV (PAW, Γ point, dipole correction) then relaxed it for up to 12 steps, towards 0.12 eV/Å. Atoms tagged 0 stayed where the potentials put them, and those tagged 2 moved as one body. The undoped stacks' and crystalline oxides' values were calculated beforehand in our DFT code, with the same PAW files. A threshold shift is the vacuum step of a blank, which is the same stack with a layer of HfO₂, less this stack's. The learned potential is poor for open 4f shells, so it melted Y in place of Dy, and only the DFT relaxation tells the two apart. There Dy is trivalent, with its 4f electrons held in the core, so their levels are left out of the gap.", "check_against_measurements": "This method missed its check: for six elements, differences between mean shifts were 0.32 V off, where 0.25 was allowed and predicting no change gives 0.44. That supports a large change's direction, and not its size. The other quantities are unchecked. Measured with Al alone, in other stacks: +40 mV for each 10¹⁴/cm² (Suarez-Segovia et al., IEEE Electron Device Letters), and +0.12 V for 0.56 nm of its oxide (Zheng et al., IEEE Transactions on Electron Devices, 2022). Measured with Dy alone, in other stacks: about −0.25 V from a 1 nm cap, of which an unknown share reached the interface (Van Elshocht et al., Journal of Vacuum Science and Technology B 27, 209, 2009).", "limits": "There is no silicon channel, gate metal or fixed charge, and the layer was put at the interface by hand. The potentials have no explicit long-range electrostatics. PET-MAD's energies favour large dipoles more than r²SCAN's do, so it probably exaggerates differences between layers. The slab's free faces can set its gap. The melt's height is fixed by an assumed volume for each oxide, which the added thickness mostly repeats.", "note": "This is one small glass. Its step scatters from glass to glass by 0.6 to 1.2 V, depending on the layer, so only the mean of many is a prediction. A state's shares are as our DFT code divides it among the atoms, and another division would give other shares.", "caution": "Some of these results are doubtful; see the notes after them.", "zero_of_the_shifts": "The blank only adds HfO₂ to HfO₂, which should shift nothing, yet its vacuum step lies 0.26 ± 0.05 V from that of the stack with no layer, for an unknown cause. So the zero of these shifts is unsure by about that much, and those from the blank were mostly more negative than the measured ones.", "threshold_shift_of_all_cells_V": {"mean": -0.287, "standard_error": 0.082, "cells": 128, "mean_from_the_stack_with_no_layer": -0.023}, "r2SCAN": {"vacuum_step_hafnia_less_silica_eV": -0.884, "slab_gap_eV": 4.447, "highest_filled_state_shares": {"Si": 0.0, "O": 0.95, "Hf": 0.05, "Dy": 0.0, "Al": 0.0}, "lowest_empty_state_shares": {"Si": 0.03, "O": 0.56, "Hf": 0.31, "Dy": 0.09, "Al": 0.01}, "threshold_shift_V": -1.208, "largest_force_left_eV_per_angstrom": 0.07, "dopants": {"Al": {"effective_coordination_number": 3.92, "oxygen_bond_angstrom": 1.751, "share_of_its_oxygens_on_Si": 0.75, "share_of_its_oxygens_on_Hf": 0.12}, "Dy": {"effective_coordination_number": 5.36, "oxygen_bond_angstrom": 2.28, "share_of_its_oxygens_on_Si": 0.33, "share_of_its_oxygens_on_Hf": 0.62}}, "Si_O_Si_bridges": 42, "oxygens_on_one_Si": 12, "O_O_bonds": 0}, "structure_from_the_learned_potentials": {"cell_angstrom": [10.5, 10.5, 29.0], "elements": "Si O Si Si Si O O O O Si O O Si O O O O O Si O O Si O O Si Si O Si O Si O O O O Si O O Si O Si O O O Si Si O Si Si Si O Si O O O Si O O O O O O O O Si O O O O O Si O O O Hf Hf Hf Hf Hf Hf O Hf O Hf O O O O O Hf Hf O O O O Hf O O O Hf O O O O O Hf O O O O Hf Hf Hf Hf O O O O O O O O Hf O Hf O O O Hf O O O O Hf O O O O Hf O Hf O O Hf O O O O Dy O Dy O O Dy Al Al O O Dy O O O Dy Dy O", "tags": "11110110001110111110001100100110001001000111100100111100011001000011011112122121111121212221122221111212121121221211221111211221112211222222122211111111111111111111", "positions_angstrom": [[8.894, 8.405, 12.246], [9.732, 9.623, 12.8], [6.294, 7.58, 11.538], [2.342, 7.401, 9.563], [8.864, 7.868, 6.412], [0.923, 1.67, 12.135], [1.511, 6.389, 10.462], [5.533, 2.681, 6.75], [7.373, 4.471, 6.11], [2.384, 2.802, 8.966], [3.204, 9.5, 13.004], [8.653, 3.476, 10.467], [7.656, 5.779, 13.374], [10.433, 10.126, 8.641], [4.719, 10.344, 10.789], [8.66, 1.037, 9.88], [9.085, 8.13, 10.645], [3.437, 1.782, 9.674], [8.13, 7.439, 9.481], [9.747, 3.645, 5.461], [7.304, 3.575, 8.554], [9.928, 2.061, 5.841], [6.754, 6.114, 12.074], [1.066, 7.166, 13.304], [4.35, 5.27, 8.87], [6.373, 3.944, 7.26], [2.71, 8.728, 10.444], [0.784, 9.171, 7.629], [3.167, 4.187, 8.751], [4.107, 4.519, 11.93], [0.676, 4.381, 12.254], [6.188, 0.344, 5.731], [8.029, 0.079, 7.576], [1.421, 7.861, 8.314], [1.376, 3.092, 11.568], [2.064, 2.247, 7.502], [4.922, 0.519, 8.084], [8.063, 2.559, 13.69], [10.311, 8.581, 6.492], [8.949, 4.845, 6.243], [3.718, 6.763, 8.949], [4.8, 7.958, 11.878], [7.242, 8.604, 12.484], [8.567, 4.427, 9.142], [4.841, 1.009, 9.654], [1.906, 10.106, 6.945], [2.13, 1.106, 6.369], [7.702, 2.12, 10.634], [5.07, 1.144, 6.584], [5.334, 5.141, 7.601], [6.536, 0.91, 15.785], [5.124, 0.323, 15.23], [6.166, 1.862, 10.11], [8.318, 5.877, 9.758], [7.746, 10.481, 5.971], [3.649, 1.097, 5.785], [9.071, 6.394, 5.738], [4.819, 4.958, 10.473], [3.173, 5.7, 12.655], [9.815, 1.931, 7.47], [0.899, 1.515, 5.37], [7.06, 2.363, 15.026], [9.45, 4.824, 7.8], [9.256, 0.728, 8.409], [8.181, 7.773, 7.898], [7.981, 8.925, 5.531], [3.002, 3.329, 11.709], [7.589, 1.975, 12.259], [8.751, 1.072, 5.254], [3.802, 9.225, 11.517], [6.62, 7.799, 9.98], [1.113, 3.014, 9.928], [5.121, 9.551, 19.151], [7.089, 9.231, 23.317], [5.679, 7.804, 18.48], [8.839, 6.647, 22.218], [5.336, 1.396, 22.216], [3.667, 5.311, 19.568], [5.337, 6.645, 22.219], [7.083, 6.205, 17.983], [7.097, 5.064, 19.643], [7.435, 8.664, 19.387], [10.411, 1.283, 19.198], [1.951, 6.298, 20.182], [1.836, 0.026, 23.687], [5.434, 1.352, 19.968], [0.092, 5.239, 21.739], [5.355, 4.081, 19.836], [0.088, 9.234, 23.318], [1.837, 6.646, 22.223], [0.084, 10.488, 21.734], [1.734, 1.188, 20.049], [8.619, 1.367, 20.113], [3.585, 10.483, 21.732], [0.088, 3.982, 23.32], [7.088, 2.509, 21.928], [1.835, 2.832, 23.743], [5.435, 6.505, 20.102], [10.307, 6.779, 15.003], [3.584, 1.276, 17.752], [8.904, 6.064, 19.984], [8.839, 8.083, 23.745], [9.779, 8.42, 15.89], [5.337, 0.024, 23.688], [7.116, 0.113, 19.427], [0.088, 7.764, 21.928], [7.34, 3.563, 18.345], [1.698, 6.655, 15.704], [8.835, 0.025, 23.692], [3.426, 0.117, 19.454], [8.839, 1.396, 22.218], [3.588, 9.232, 23.316], [2.086, 7.55, 17.605], [1.837, 8.086, 23.746], [4.354, 7.153, 14.785], [3.917, 6.764, 18.056], [7.089, 10.482, 21.732], [3.587, 7.758, 21.93], [3.341, 3.421, 18.915], [0.233, 7.159, 18.334], [6.958, 6.268, 14.737], [5.276, 2.723, 18.323], [0.087, 2.516, 21.925], [1.884, 3.19, 17.597], [1.014, 0.206, 14.641], [7.088, 7.758, 21.929], [8.834, 5.274, 23.69], [2.679, 8.021, 14.345], [2.352, 9.145, 18.793], [2.638, 9.008, 16.094], [5.338, 2.832, 23.742], [3.584, 5.231, 21.736], [0.273, 5.415, 19.488], [5.221, 3.991, 16.64], [7.085, 5.232, 21.734], [3.586, 2.509, 21.929], [5.335, 5.273, 23.692], [3.586, 3.98, 23.32], [8.839, 2.833, 23.745], [1.835, 1.398, 22.214], [9.376, 5.526, 16.131], [5.338, 8.083, 23.743], [7.088, 3.98, 23.318], [1.837, 5.275, 23.699], [9.406, 1.747, 14.105], [5.047, 4.122, 13.186], [2.612, 3.122, 15.749], [3.996, 4.796, 14.954], [6.527, 1.141, 17.429], [2.919, 0.737, 15.675], [1.813, 5.183, 17.974], [8.157, 4.233, 13.62], [8.771, 7.891, 17.877], [0.096, 0.66, 13.22], [1.494, 5.918, 12.113], [8.978, 6.894, 13.171], [0.702, 1.46, 17.294], [9.772, 0.163, 16.002], [0.16, 3.388, 18.993], [7.653, 10.343, 15.317], [9.227, 10.304, 18.172], [6.147, 8.524, 14.829], [7.39, 4.609, 16.378], [6.56, 8.391, 16.822]]}, "structure_after_r2SCAN": {"cell_angstrom": [10.5, 10.5, 29.0], "elements": "Si O Si Si Si O O O O Si O O Si O O O O O Si O O Si O O Si Si O Si O Si O O O O Si O O Si O Si O O O Si Si O Si Si Si O Si O O O Si O O O O O O O O Si O O O O O Si O O O Hf Hf Hf Hf Hf Hf O Hf O Hf O O O O O Hf Hf O O O O Hf O O O Hf O O O O O Hf O O O O Hf Hf Hf Hf O O O O O O O O Hf O Hf O O O Hf O O O O Hf O O O O Hf O Hf O O Hf O O O O Dy O Dy O O Dy Al Al O O Dy O O O Dy Dy O", "tags": "11110110001110111110001100100110001001000111100100111100011001000011011112122121111121212221122221111212121121221211221111211221112211222222122211111111111111111111", "positions_angstrom": [[8.918, 8.447, 12.139], [9.732, 9.693, 12.651], [6.291, 7.623, 11.45], [2.347, 7.404, 9.549], [8.864, 7.868, 6.412], [1.013, 1.688, 12.02], [1.504, 6.376, 10.409], [5.533, 2.681, 6.75], [7.373, 4.471, 6.11], [2.384, 2.802, 8.966], [3.26, 9.661, 12.909], [8.686, 3.48, 10.441], [7.695, 5.86, 13.233], [10.433, 10.126, 8.641], [4.782, 10.343, 10.722], [8.648, 1.044, 9.868], [9.099, 8.162, 10.548], [3.422, 1.771, 9.675], [8.118, 7.438, 9.452], [9.747, 3.645, 5.461], [7.304, 3.575, 8.554], [9.928, 2.061, 5.841], [6.774, 6.159, 11.945], [1.105, 7.273, 13.173], [4.35, 5.27, 8.87], [6.373, 3.944, 7.26], [2.715, 8.738, 10.424], [0.784, 9.171, 7.629], [3.167, 4.187, 8.751], [4.139, 4.546, 11.894], [0.714, 4.416, 12.243], [6.188, 0.344, 5.731], [8.029, 0.079, 7.576], [1.421, 7.861, 8.314], [1.413, 3.145, 11.527], [2.064, 2.247, 7.502], [4.922, 0.519, 8.084], [8.144, 2.649, 13.562], [10.311, 8.581, 6.492], [8.949, 4.845, 6.243], [3.718, 6.763, 8.949], [4.81, 8.001, 11.832], [7.263, 8.652, 12.367], [8.568, 4.436, 9.133], [4.846, 1.036, 9.631], [1.906, 10.106, 6.945], [2.13, 1.106, 6.369], [7.693, 2.148, 10.584], [5.07, 1.144, 6.584], [5.334, 5.141, 7.601], [6.595, 1.019, 15.559], [5.172, 0.472, 14.998], [6.153, 1.91, 10.072], [8.296, 5.88, 9.745], [7.746, 10.481, 5.971], [3.649, 1.097, 5.785], [9.071, 6.394, 5.738], [4.862, 4.954, 10.44], [3.202, 5.738, 12.566], [9.815, 1.931, 7.47], [0.899, 1.515, 5.37], [7.149, 2.489, 14.892], [9.45, 4.824, 7.8], [9.256, 0.728, 8.409], [8.181, 7.773, 7.898], [7.981, 8.925, 5.531], [3.039, 3.358, 11.664], [7.567, 2.012, 12.199], [8.751, 1.072, 5.254], [3.828, 9.272, 11.452], [6.604, 7.834, 9.896], [1.109, 3.076, 9.897], [5.161, 9.757, 18.738], [7.16, 9.475, 22.961], [5.706, 7.981, 18.145], [8.91, 6.891, 21.862], [5.407, 1.639, 21.859], [3.728, 5.469, 19.242], [5.408, 6.889, 21.863], [7.093, 6.345, 17.652], [7.158, 5.239, 19.313], [7.432, 8.809, 19.11], [10.465, 1.381, 18.919], [2.021, 6.556, 19.801], [1.907, 0.27, 23.33], [5.492, 1.521, 19.671], [0.163, 5.482, 21.382], [5.425, 4.274, 19.542], [0.159, 9.478, 22.962], [1.908, 6.889, 21.866], [0.155, 10.732, 21.377], [1.828, 1.456, 19.703], [8.672, 1.575, 19.772], [3.656, 10.727, 21.375], [0.159, 4.226, 22.963], [7.16, 2.752, 21.571], [1.906, 3.076, 23.387], [5.486, 6.701, 19.765], [10.372, 6.836, 14.866], [3.609, 1.465, 17.448], [8.966, 6.264, 19.612], [8.91, 8.327, 23.389], [9.778, 8.489, 15.658], [5.408, 0.268, 23.332], [7.181, 0.264, 19.114], [0.16, 8.008, 21.571], [7.392, 3.704, 18.06], [1.765, 6.807, 15.567], [8.906, 0.268, 23.336], [3.49, 0.301, 19.169], [8.91, 1.64, 21.861], [3.659, 9.475, 22.96], [2.142, 7.741, 17.478], [1.908, 8.329, 23.39], [4.332, 7.386, 14.621], [3.981, 6.914, 17.714], [7.16, 10.725, 21.376], [3.658, 8.002, 21.574], [3.427, 3.548, 18.698], [0.269, 7.25, 17.99], [6.966, 6.388, 14.558], [5.335, 2.886, 18.06], [0.158, 2.76, 21.568], [1.956, 3.24, 17.403], [1.073, 0.171, 14.432], [7.16, 8.002, 21.572], [8.906, 5.518, 23.333], [2.638, 8.248, 14.272], [2.349, 9.317, 18.685], [2.663, 9.216, 16.014], [5.409, 3.076, 23.386], [3.655, 5.475, 21.38], [0.344, 5.55, 19.162], [5.235, 4.15, 16.418], [7.156, 5.476, 21.378], [3.658, 2.753, 21.572], [5.406, 5.517, 23.336], [3.657, 4.224, 22.963], [8.91, 3.076, 23.389], [1.906, 1.641, 21.858], [9.441, 5.544, 15.926], [5.409, 8.327, 23.386], [7.159, 4.224, 22.961], [1.908, 5.519, 23.342], [9.496, 1.839, 13.936], [5.066, 4.196, 13.165], [2.614, 3.268, 15.518], [3.954, 5.018, 14.855], [6.588, 1.26, 17.187], [2.97, 0.938, 15.372], [1.933, 5.259, 17.746], [8.209, 4.321, 13.473], [8.769, 7.97, 17.642], [0.131, 0.69, 13.053], [1.521, 5.96, 12.066], [9.023, 6.95, 13.028], [0.748, 1.528, 17.026], [9.809, 0.21, 15.785], [0.203, 3.518, 18.682], [7.695, 10.464, 15.045], [9.248, 10.393, 17.934], [6.145, 8.681, 14.562], [7.413, 4.705, 16.096], [6.664, 8.548, 16.529]]}, "notes_on_the_results": {"known_limit": "Where our DFT code holds a lanthanide's 4f shell in the core, it uses pslibrary's PAW files with an added f projector. That projector was set by agreement with VASP, so a repeat in VASP isn't wholly independent. "}, "run_times": ["melt and quench of 2 cells with the learned potential PET-MAD, 64 runs (164 atoms): 2,226 to 5,604 s each on 4 vCPUs (AMD EPYC, Intel Xeon).", "r²SCAN relaxation in our DFT code, 128 runs (164 atoms): 126 to 999 s each on 16 vCPUs (AMD EPYC, Intel Xeon).", "HSE06 single point in our DFT code, 4 runs (164 atoms): 630 to 1,630 s each on 16 vCPUs (AMD EPYC, Intel Xeon)."]}